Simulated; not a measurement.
{"material": "amorphous SiO₂/largely crystalline HfO₂ with an oxide layer of 75% Be and 25% Li", "family": "dipole layers between amorphous silica and largely crystalline hafnia", "design": {"dopant": "Li", "codopant": "Be", "share": 75}, "added_cations_1e14_per_cm2": {"Be": 5.44, "Li": 1.81}, "method": "Learned potentials made this structure. NEP89 quenched the two films, and PET-MAD relaxed them, and then, with every mass set to 25 u, melted the middle of the stack at 5000 K, held it at 3200 K for 4.5 ps, cooled it to 1400 K in 9 ps and then to 100 K, and relaxed it. r²SCAN at 500 eV (PAW, Γ point, dipole correction) then relaxed it for up to 12 steps, towards 0.12 eV/Å. Atoms tagged 0 stayed where the potentials put them, and those tagged 2 moved as one body. The undoped stacks' and crystalline oxides' values were calculated beforehand in the DFT code, with the same PAW files. A threshold shift is the vacuum step of a blank, which is the same stack with a layer of HfO₂, less this stack's.", "check_against_measurements": "This method missed its check: for six elements, differences between mean shifts were 0.32 V off, where 0.25 was allowed and predicting no change gives 0.44. That supports a large change's direction, and not its size. The other quantities are unchecked. No measured shift was compared for Be. No measured shift was compared for Li.", "limits": "There is no silicon channel, gate metal or fixed charge, and the layer was put at the interface by hand. The potentials have no explicit long-range electrostatics. PET-MAD's energies favour large dipoles more than r²SCAN's do, so it probably exaggerates differences between layers. The slab's free faces can set its gap. The melt's height is fixed by an assumed volume for each oxide, which the added thickness mostly repeats.", "note": "This is one small glass. Its step scatters from glass to glass by 0.6 to 1.2 V, depending on the layer, so only the mean of many is a prediction. A state's shares are as the DFT code divides it among the atoms, and another division would give other shares.", "zero_of_the_shifts": "The blank only adds HfO₂ to HfO₂, which should shift nothing, yet its vacuum step lies 0.26 ± 0.05 V from that of the stack with no layer, for an unknown cause. So the zero of these shifts is unsure by about that much, and those from the blank were mostly more negative than the measured ones. This layer's mean shift is negative from the blank and positive from the stack with no layer, so the calculation doesn't show which way it moves a threshold.", "threshold_shift_of_all_cells_V": {"mean": -0.21, "standard_error": 0.079, "cells": 128, "mean_from_the_stack_with_no_layer": 0.055}, "r2SCAN": {"vacuum_step_hafnia_less_silica_eV": -1.082, "slab_gap_eV": 4.394, "highest_filled_state_shares": {"Si": 0.0, "O": 0.94, "Hf": 0.04, "Li": 0.01, "Be": 0.0}, "lowest_empty_state_shares": {"Si": 0.0, "O": 0.38, "Hf": 0.61, "Li": 0.0, "Be": 0.0}, "threshold_shift_V": 0.23, "largest_force_left_eV_per_angstrom": 0.092, "dopants": {"Be": {"effective_coordination_number": 3.35, "oxygen_bond_angstrom": 1.596, "share_of_its_oxygens_on_Si": 0.42, "share_of_its_oxygens_on_Hf": 0.74}, "Li": {"effective_coordination_number": 2.84, "oxygen_bond_angstrom": 1.898, "share_of_its_oxygens_on_Si": 0.33, "share_of_its_oxygens_on_Hf": 0.83}}, "Si_O_Si_bridges": 42, "oxygens_on_one_Si": 13, "O_O_bonds": 0}, "structure_from_the_learned_potentials": {"cell_angstrom": [10.5, 10.5, 28.0], "elements": "Si O Si O O O O O O Si O O O O Si Si O Si O Si O O O O Si O Si Si O O Si O O Si Si Si O O O Si O Si O O O Si Si Si Si O O O O O O O O O O O Si Si O O Si O O Si O O O O O O O Hf Hf O O Hf O O O Hf O O Hf O Hf O O Hf O Hf O O Hf Hf O O Hf O O Hf O O O O Hf Hf Hf O O O O O Hf O Hf O O O O O O O O Hf Hf O O O Hf Hf Hf O O O O O O Hf Hf O O Li Be Be O O Be Li Be O O O Be O Be", "tags": "000101000011010100011110011110011111011001010010000110010001110111100011112121111121212121212111112212112121222211122122222112111221221212221222111111111111111", "positions_angstrom": [[9.522, 5.212, 6.72], [1.116, 10.161, 7.931], [8.882, 2.516, 6.714], [1.394, 8.144, 10.019], [2.77, 6.05, 5.888], [8.834, 1.394, 10.666], [8.828, 3.955, 5.937], [6.67, 3.954, 9.286], [2.35, 8.626, 6.006], [1.227, 9.735, 6.341], [9.651, 5.885, 13.561], [9.632, 7.034, 10.892], [7.623, 1.512, 6.446], [4.124, 8.34, 10.263], [9.323, 7.994, 6.66], [3.507, 4.534, 9.436], [2.025, 3.406, 5.626], [4.542, 7.228, 9.171], [2.175, 1.933, 7.676], [2.657, 9.041, 10.54], [6.087, 2.031, 11.174], [0.672, 1.873, 9.697], [2.115, 8.059, 14.502], [5.944, 7.46, 8.352], [6.15, 8.318, 6.972], [2.7, 8.863, 12.194], [8.289, 6.438, 14.579], [10.286, 8.067, 9.753], [2.573, 0.065, 9.933], [8.635, 5.38, 8.088], [1.447, 2.0, 6.219], [4.871, 10.395, 12.225], [8.578, 4.906, 15.641], [7.444, 4.333, 16.681], [10.013, 2.491, 10.679], [1.319, 2.599, 13.289], [1.71, 0.561, 5.498], [4.227, 3.13, 9.738], [3.155, 10.143, 16.085], [3.375, 7.465, 6.456], [9.518, 6.581, 5.878], [6.274, 0.571, 11.908], [7.717, 8.217, 6.552], [4.587, 5.721, 9.669], [3.365, 7.484, 8.082], [2.111, 4.739, 6.602], [9.569, 7.253, 12.52], [8.258, 4.146, 9.063], [6.875, 0.624, 7.613], [3.033, 4.495, 7.897], [9.944, 7.774, 8.166], [7.187, 0.854, 13.209], [9.61, 0.948, 16.753], [5.924, 9.937, 7.065], [8.842, 2.826, 8.311], [9.677, 9.49, 10.213], [4.935, 7.755, 6.001], [0.576, 4.932, 7.1], [10.242, 9.147, 5.972], [2.4, 4.844, 10.586], [8.414, 10.468, 10.052], [5.763, 2.651, 9.735], [5.98, 1.523, 8.605], [7.1, 10.057, 10.89], [2.724, 4.906, 12.195], [9.263, 3.945, 10.378], [6.694, 6.027, 14.423], [1.67, 0.915, 8.828], [10.326, 1.927, 6.342], [8.086, 10.448, 8.458], [0.149, 2.572, 12.17], [4.134, 5.554, 12.635], [4.945, 0.929, 15.155], [0.322, 3.848, 17.466], [1.337, 4.723, 22.497], [9.002, 9.584, 16.353], [8.342, 6.168, 20.967], [1.206, 1.013, 18.78], [6.558, 3.026, 16.338], [9.844, 5.733, 17.298], [8.218, 7.676, 13.306], [2.779, 2.082, 16.6], [6.586, 2.332, 20.491], [9.89, 2.143, 18.239], [1.331, 2.279, 22.435], [4.028, 7.118, 16.137], [3.086, 3.575, 22.074], [8.302, 3.752, 17.956], [6.587, 3.582, 22.078], [0.933, 5.847, 15.671], [4.84, 9.974, 22.494], [2.938, 0.366, 17.997], [10.084, 7.575, 20.476], [4.517, 5.28, 17.449], [8.143, 1.3, 18.892], [2.569, 5.312, 17.687], [5.208, 9.481, 15.548], [1.989, 7.586, 16.498], [6.59, 10.302, 20.681], [8.343, 9.98, 22.492], [6.347, 2.263, 18.361], [3.09, 5.046, 20.682], [8.376, 8.915, 18.113], [6.893, 7.553, 18.32], [10.087, 10.301, 20.67], [5.786, 8.83, 17.306], [3.085, 2.325, 20.486], [0.902, 3.686, 14.465], [4.84, 0.916, 20.972], [10.09, 8.829, 22.06], [1.338, 0.913, 20.959], [10.079, 2.329, 20.48], [0.554, 9.156, 16.163], [5.153, 3.794, 18.562], [0.583, 7.082, 17.947], [8.338, 2.287, 22.443], [4.84, 6.164, 20.97], [4.804, 0.944, 18.698], [3.092, 8.827, 22.064], [6.6, 7.58, 20.485], [3.094, 7.573, 20.481], [3.092, 10.298, 20.673], [4.834, 4.726, 22.502], [2.632, 3.351, 12.682], [0.32, 8.246, 12.851], [1.34, 7.532, 22.429], [2.801, 8.783, 18.159], [0.908, 9.751, 14.264], [4.762, 6.275, 14.378], [8.35, 7.536, 22.442], [6.589, 5.053, 20.688], [3.945, 4.627, 15.527], [8.338, 0.92, 20.965], [1.339, 6.16, 20.963], [2.01, 3.978, 16.265], [4.833, 2.282, 22.448], [8.508, 6.318, 18.782], [4.845, 7.533, 22.44], [8.34, 4.73, 22.499], [10.089, 5.047, 20.678], [4.789, 6.802, 18.863], [6.595, 8.83, 22.07], [10.086, 3.576, 22.07], [1.341, 9.974, 22.484], [8.841, 7.292, 15.906], [6.369, 1.936, 14.708], [4.228, 9.145, 12.704], [0.599, 5.333, 14.149], [7.25, 9.818, 15.305], [6.568, 5.7, 17.1], [3.582, 7.824, 19.019], [10.019, 8.349, 18.878], [1.788, 7.57, 13.044], [9.493, 10.142, 14.259], [1.636, 5.904, 12.943], [4.844, 8.309, 13.884], [3.488, 1.122, 15.534], [1.674, 1.133, 13.91], [7.97, 10.339, 14.009]]}, "structure_after_r2SCAN": {"cell_angstrom": [10.5, 10.5, 28.0], "elements": "Si O Si O O O O O O Si O O O O Si Si O Si O Si O O O O Si O Si Si O O Si O O Si Si Si O O O Si O Si O O O Si Si Si Si O O O O O O O O O O O Si Si O O Si O O Si O O O O O O O Hf Hf O O Hf O O O Hf O O Hf O Hf O O Hf O Hf O O Hf Hf O O Hf O O Hf O O O O Hf Hf Hf O O O O O Hf O Hf O O O O O O O O Hf Hf O O O Hf Hf Hf O O O O O O Hf Hf O O Li Be Be O O Be Li Be O O O Be O Be", "tags": "000101000011010100011110011110011111011001010010000110010001110111100011112121111121212121212111112212112121222211122122222112111221221212221222111111111111111", "positions_angstrom": [[9.522, 5.212, 6.72], [1.116, 10.161, 7.931], [8.882, 2.516, 6.714], [1.38, 8.152, 9.978], [2.77, 6.05, 5.888], [8.801, 1.417, 10.649], [8.828, 3.955, 5.937], [6.67, 3.954, 9.286], [2.35, 8.626, 6.006], [1.227, 9.735, 6.341], [9.494, 6.028, 13.46], [9.574, 7.098, 10.855], [7.623, 1.512, 6.446], [4.106, 8.339, 10.256], [9.323, 7.994, 6.66], [3.488, 4.555, 9.43], [2.025, 3.406, 5.626], [4.542, 7.228, 9.171], [2.175, 1.933, 7.676], [2.635, 9.047, 10.504], [6.069, 2.079, 11.147], [0.657, 1.867, 9.679], [1.966, 8.1, 14.465], [5.944, 7.46, 8.352], [6.15, 8.318, 6.972], [2.63, 8.897, 12.147], [8.12, 6.568, 14.457], [10.27, 8.104, 9.738], [2.586, 0.074, 9.909], [8.635, 5.38, 8.088], [1.447, 2.0, 6.219], [4.769, 10.471, 12.082], [8.365, 5.042, 15.454], [7.229, 4.49, 16.497], [9.997, 2.491, 10.655], [1.282, 2.716, 13.252], [1.71, 0.561, 5.498], [4.201, 3.147, 9.728], [2.655, 10.297, 15.817], [3.375, 7.465, 6.456], [9.518, 6.581, 5.878], [6.204, 0.605, 11.843], [7.717, 8.217, 6.552], [4.587, 5.722, 9.668], [3.365, 7.484, 8.082], [2.111, 4.739, 6.602], [9.47, 7.414, 12.465], [8.258, 4.146, 9.063], [6.875, 0.624, 7.613], [3.033, 4.495, 7.897], [9.944, 7.774, 8.166], [7.062, 0.905, 13.168], [9.434, 1.078, 16.656], [5.924, 9.937, 7.065], [8.842, 2.826, 8.311], [9.685, 9.538, 10.198], [4.935, 7.755, 6.001], [0.576, 4.932, 7.1], [10.242, 9.147, 5.972], [2.326, 4.912, 10.508], [8.397, 10.484, 10.051], [5.739, 2.672, 9.709], [5.98, 1.523, 8.605], [7.068, 10.08, 10.867], [2.595, 5.052, 12.12], [9.271, 3.955, 10.366], [6.54, 6.159, 14.207], [1.67, 0.915, 8.828], [10.326, 1.927, 6.342], [8.086, 10.448, 8.458], [0.135, 2.536, 12.141], [3.984, 5.752, 12.522], [4.618, 1.012, 15.083], [0.163, 4.018, 17.397], [1.04, 4.978, 22.334], [8.812, 9.717, 16.248], [8.046, 6.423, 20.804], [0.948, 1.215, 18.624], [6.362, 3.155, 16.209], [9.564, 5.869, 17.219], [8.106, 7.858, 13.216], [2.51, 2.254, 16.429], [6.288, 2.587, 20.328], [9.644, 2.34, 18.095], [1.034, 2.534, 22.271], [3.94, 7.351, 16.022], [2.789, 3.83, 21.91], [8.158, 4.024, 17.765], [6.29, 3.837, 21.914], [0.668, 5.964, 15.564], [4.543, 10.228, 22.331], [2.632, 0.589, 17.759], [9.787, 7.83, 20.313], [4.334, 5.51, 17.302], [7.85, 1.554, 18.713], [2.368, 5.65, 17.475], [4.981, 9.609, 15.462], [1.81, 7.597, 16.462], [6.293, 10.557, 20.517], [8.046, 10.235, 22.328], [6.024, 2.424, 18.202], [2.793, 5.301, 20.519], [8.156, 9.114, 18.015], [6.648, 7.803, 18.199], [9.79, 10.556, 20.507], [5.522, 9.151, 17.284], [2.788, 2.58, 20.323], [0.759, 3.814, 14.363], [4.544, 1.171, 20.808], [9.793, 9.084, 21.897], [1.041, 1.168, 20.796], [9.782, 2.584, 20.317], [0.307, 9.127, 16.158], [4.878, 3.99, 18.394], [0.364, 7.113, 17.958], [8.041, 2.542, 22.28], [4.544, 6.419, 20.807], [4.48, 1.158, 18.532], [2.795, 9.082, 21.901], [6.304, 7.835, 20.322], [2.797, 7.828, 20.318], [2.795, 10.553, 20.51], [4.537, 4.98, 22.339], [2.559, 3.505, 12.633], [0.216, 8.398, 12.812], [1.043, 7.787, 22.266], [2.571, 8.979, 17.973], [0.862, 9.844, 14.37], [4.624, 6.433, 14.266], [8.053, 7.791, 22.279], [6.292, 5.308, 20.525], [3.733, 4.832, 15.4], [8.041, 1.175, 20.802], [1.042, 6.414, 20.8], [1.79, 4.166, 16.171], [4.536, 2.537, 22.284], [8.192, 6.527, 18.654], [4.548, 7.788, 22.277], [8.042, 4.985, 22.335], [9.792, 5.301, 20.514], [4.53, 7.029, 18.715], [6.298, 9.085, 21.907], [9.789, 3.831, 21.906], [1.044, 10.228, 22.321], [8.607, 7.418, 15.818], [6.108, 1.992, 14.587], [4.148, 9.226, 12.596], [0.414, 5.457, 14.047], [7.047, 9.874, 15.204], [6.343, 5.859, 16.889], [3.348, 8.075, 18.883], [9.87, 8.564, 18.705], [1.659, 7.696, 12.984], [9.404, 10.275, 14.226], [1.474, 6.018, 12.846], [4.737, 8.439, 13.781], [3.051, 1.242, 15.197], [1.748, 1.305, 13.944], [7.865, 10.39, 13.939]]}, "run_times": ["melt and quench of 2 cells with the learned potential PET-MAD, 64 runs (159 atoms): 2,230 to 5,603 s each on 4 vCPUs (AMD EPYC, Intel Xeon).", "r²SCAN relaxation, 128 runs (159 atoms): 107 to 1,411 s each on 16 vCPUs (AMD EPYC, Intel Xeon).", "HSE06 single point, 4 runs (159 atoms): 487 to 757 s each on 16 vCPUs (AMD EPYC, Intel Xeon)."]}